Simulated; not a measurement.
{"series": "Ions by the loss of Cp from WCp2Hₙ, in the gas", "what_changes": "the number of H ligands, n", "about": "These values are gathered from the members' own records, and the series may have further members that aren't given here. A pair of members is compared in the methods that have both. The methods disagree on it if two put it in opposite orders, each by more than any stated margin, and it's otherwise too close to tell if one is within that margin. Signs are counted likewise. A percentage is null where the mean size is within the margin. Agreement between methods doesn't show that they're right.", "quantities": [{"quantity": "the threshold at 0 K of dissociative attachment, with the electron on what is lost, in eV", "methods_and_checks": ["A threshold is the least energy that an electron has to bring for the parts at rest, with no barrier or resonance calculated, and a negative one means that the step gives out energy. Single points in PySCF, in a triple-zeta basis with diffuse functions (quadruple zeta for CCSD(T)), on ωB97X-D3(BJ) structures, with a shared spin–orbit shift and, unless the value is vertical, zero-point energy. A member may never have been made. Each ion has the lowest form that any start reached. Other isomers weren't searched for, and may lie lower. Thresholds of attachment aren't checked against measurements."], "members": [{"member": "e⁻ + WCp2 → WCp + Cp⁻", "note": "The sextet of WCp lies too close to its quartet to be sure of its spin. WCp keeps 1 imaginary mode, of up to 73i cm⁻¹, which pushing the atoms that way didn't remove.", "ωB97M-V": 4.27, "PBE0-D3(BJ)": 4.1, "r²SCAN-D4": 4.01, "B2GP-PLYP-D3(BJ)": 4.27}, {"member": "e⁻ + WCp2H → WCpH + Cp⁻", "ωB97M-V": 3.63, "PBE0-D3(BJ)": 3.62, "r²SCAN-D4": 3.55, "B2GP-PLYP-D3(BJ)": 3.8}, {"member": "e⁻ + WCp2H2 → WCpH2 + Cp⁻", "note": "The methods disagree on the spin of WCpH2: the doublet is lower in B2GP-PLYP-D3(BJ), by up to 0.05 eV. The relaxed WCpH2 is taken as the quartet in every method. ", "ωB97M-V": 3.59, "PBE0-D3(BJ)": 3.7, "r²SCAN-D4": 3.62, "B2GP-PLYP-D3(BJ)": 4.08, "CCSD(T)": 3.88}], "agreement": {"margin": 0.05, "all methods": {"on_each_member's_sign": {"agree": 3, "disagree": 0}, "on_each_pair's_order": {"agree": 2, "disagree": 0, "too_close_to_tell": 1}}, "PBE0-D3(BJ) against ωB97M-V": {"on_each_member's_sign": {"agree": 3, "disagree": 0}, "on_each_pair's_order": {"agree": 2, "disagree": 0, "too_close_to_tell": 1}, "mean_difference": -0.0233, "mean_absolute_difference_as_percent_of_the_mean_size": 2.5, "mean_absolute_difference_in_changes_between_members_as_percent_of_their_mean_size": 41.2}, "r²SCAN-D4 against ωB97M-V": {"on_each_member's_sign": {"agree": 3, "disagree": 0}, "on_each_pair's_order": {"agree": 2, "disagree": 0, "too_close_to_tell": 1}, "mean_difference": -0.103, "mean_absolute_difference_as_percent_of_the_mean_size": 3.2, "mean_absolute_difference_in_changes_between_members_as_percent_of_their_mean_size": 42.6}, "B2GP-PLYP-D3(BJ) against ωB97M-V": {"on_each_member's_sign": {"agree": 3, "disagree": 0}, "on_each_pair's_order": {"agree": 2, "disagree": 0, "too_close_to_tell": 1}, "mean_difference": 0.22, "mean_absolute_difference_as_percent_of_the_mean_size": 5.7, "mean_absolute_difference_in_changes_between_members_as_percent_of_their_mean_size": 72.1}}}, {"quantity": "the threshold at 0 K of dissociative ionisation, in eV", "methods_and_checks": ["A threshold is the least energy that an electron has to bring for the parts at rest, with no barrier or resonance calculated, and a negative one means that the step gives out energy. Single points in PySCF, in a triple-zeta basis with diffuse functions (quadruple zeta for CCSD(T)), on ωB97X-D3(BJ) structures, with a shared spin–orbit shift and, unless the value is vertical, zero-point energy. A member may never have been made. Each ion has the lowest form that any start reached. Other isomers weren't searched for, and may lie lower. The check that follows covers only the members that are marked as within it. On 16 measured thresholds of dissociative ionisation (of halomethanes, three hydrides and three carbonyls), ωB97M-V is off by a mean of 0.25 eV (2.1%), which passes the limit of 3% that was set beforehand, as do its trends."], "members": [{"member": "e⁻ + WCp2 → WCp⁺ + Cp + 2 e⁻", "note": "The methods disagree on the spin of WCp⁺: the triplet is lower in B2GP-PLYP-D3(BJ), by up to 0.04 eV. The relaxed WCp⁺ is taken as the quintet in every method.", "ωB97M-V": 12.25, "PBE0-D3(BJ)": 12.06, "r²SCAN-D4": 11.92, "B2GP-PLYP-D3(BJ)": 12.4}, {"member": "e⁻ + WCp2H → WCpH⁺ + Cp + 2 e⁻", "ωB97M-V": 11.72, "PBE0-D3(BJ)": 11.62, "r²SCAN-D4": 11.51, "B2GP-PLYP-D3(BJ)": 11.98}, {"member": "e⁻ + WCp2H2 → WCpH2⁺ + Cp + 2 e⁻", "ωB97M-V": 12.24, "PBE0-D3(BJ)": 12.18, "r²SCAN-D4": 12.03, "B2GP-PLYP-D3(BJ)": 12.61, "CCSD(T)": 12.48}], "agreement": {"margin": 0.05, "all methods": {"on_each_member's_sign": {"agree": 3, "disagree": 0}, "on_each_pair's_order": {"agree": 2, "disagree": 0, "too_close_to_tell": 1}}, "PBE0-D3(BJ) against ωB97M-V": {"on_each_member's_sign": {"agree": 3, "disagree": 0}, "on_each_pair's_order": {"agree": 2, "disagree": 0, "too_close_to_tell": 1}, "mean_difference": -0.117, "mean_absolute_difference_as_percent_of_the_mean_size": 1.0, "mean_absolute_difference_in_changes_between_members_as_percent_of_their_mean_size": 24.5}, "r²SCAN-D4 against ωB97M-V": {"on_each_member's_sign": {"agree": 3, "disagree": 0}, "on_each_pair's_order": {"agree": 2, "disagree": 0, "too_close_to_tell": 1}, "mean_difference": -0.25, "mean_absolute_difference_as_percent_of_the_mean_size": 2.1, "mean_absolute_difference_in_changes_between_members_as_percent_of_their_mean_size": 22.6}, "B2GP-PLYP-D3(BJ) against ωB97M-V": {"on_each_member's_sign": {"agree": 3, "disagree": 0}, "on_each_pair's_order": {"agree": 2, "disagree": 0, "too_close_to_tell": 1}, "mean_difference": 0.26, "mean_absolute_difference_as_percent_of_the_mean_size": 2.2, "mean_absolute_difference_in_changes_between_members_as_percent_of_their_mean_size": 41.5}}}, {"quantity": "the threshold at 0 K of dissociative attachment, with the electron on what remains, in eV", "methods_and_checks": ["A threshold is the least energy that an electron has to bring for the parts at rest, with no barrier or resonance calculated, and a negative one means that the step gives out energy. Single points in PySCF, in a triple-zeta basis with diffuse functions (quadruple zeta for CCSD(T)), on ωB97X-D3(BJ) structures, with a shared spin–orbit shift and, unless the value is vertical, zero-point energy. A member may never have been made. Each ion has the lowest form that any start reached. Other isomers weren't searched for, and may lie lower. Thresholds of attachment aren't checked against measurements."], "members": [{"member": "e⁻ + WCp2 → WCp⁻ + Cp", "note": "The methods disagree on the spin of WCp⁻: the singlet is lower in B2GP-PLYP-D3(BJ), by up to 0.04 eV. The relaxed WCp⁻ is taken as the triplet in every method. The quintet of WCp⁻ lies too close to its triplet to be sure of its spin. Its own record has more doubts.", "ωB97M-V": 5.25, "PBE0-D3(BJ)": 5.15, "r²SCAN-D4": 4.91, "B2GP-PLYP-D3(BJ)": 5.39}, {"member": "e⁻ + WCp2H → WCpH⁻ + Cp", "ωB97M-V": 4.63, "PBE0-D3(BJ)": 4.67, "r²SCAN-D4": 4.5, "B2GP-PLYP-D3(BJ)": 4.73}, {"member": "e⁻ + WCp2H2 → WCpH2⁻ + Cp", "ωB97M-V": 4.56, "PBE0-D3(BJ)": 4.64, "r²SCAN-D4": 4.46, "B2GP-PLYP-D3(BJ)": 4.99, "CCSD(T)": 4.73}], "agreement": {"margin": 0.05, "all methods": {"on_each_member's_sign": {"agree": 3, "disagree": 0}, "on_each_pair's_order": {"agree": 2, "disagree": 1}}, "PBE0-D3(BJ) against ωB97M-V": {"on_each_member's_sign": {"agree": 3, "disagree": 0}, "on_each_pair's_order": {"agree": 2, "disagree": 0, "too_close_to_tell": 1}, "mean_difference": 0.00667, "mean_absolute_difference_as_percent_of_the_mean_size": 1.5, "mean_absolute_difference_in_changes_between_members_as_percent_of_their_mean_size": 26.1}, "r²SCAN-D4 against ωB97M-V": {"on_each_member's_sign": {"agree": 3, "disagree": 0}, "on_each_pair's_order": {"agree": 2, "disagree": 0, "too_close_to_tell": 1}, "mean_difference": -0.19, "mean_absolute_difference_as_percent_of_the_mean_size": 3.9, "mean_absolute_difference_in_changes_between_members_as_percent_of_their_mean_size": 34.8}, "B2GP-PLYP-D3(BJ) against ωB97M-V": {"on_each_member's_sign": {"agree": 3, "disagree": 0}, "on_each_pair's_order": {"agree": 2, "disagree": 1}, "mean_difference": 0.223, "mean_absolute_difference_as_percent_of_the_mean_size": 4.6, "mean_absolute_difference_in_changes_between_members_as_percent_of_their_mean_size": 47.8}}}]}